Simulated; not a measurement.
{"formula": "Ba2YGaS5", "space_group": "Cmc2_1", "property": "spin–orbit splittings at the band edges", "method": {"name": "r²SCAN with spin–orbit coupling", "program": "dft", "known_error": "In our tests on 11 semiconductors with no atom heavier than tellurium, r²SCAN's split-off energies were typically 5% under the measured ones (in Carrier and Wei, arXiv:cond-mat/0403409), while its gaps are usually too narrow, and its spin splittings have had only one test against measurement (Sakano et al., arXiv:1205.3005)."}, "notes": ["The bands, and so the gap, were made self-consistent with spin–orbit coupling, with no atom moved.", "The remaining notes are on the crystal's structure and ground state.", "The gap in r²SCAN+rVV10 is typically 20 to 30% too narrow, by our tests."], "caution": "Some of these results are doubtful; see the notes after them.", "structure": {"cell": {"a": 4.029, "b": 18.018, "c": 12.892}, "sites": [["Ba", "4a", 0, 0.1187, 0], ["Ba", "4a", 0, 0.1297, 0.3578], ["Y", "4a", 0, 0.2034, 0.6577], ["Ga", "4a", 0, 0.4435, 0.2584], ["S", "4a", 0, 0.0424, 0.6608], ["S", "4a", 0, 0.2967, 0.0191], ["S", "4a", 0, 0.3185, 0.3067], ["S", "4a", 0, 0.3482, 0.6766], ["S", "4a", 0, 0.4978, 0.9095]], "relaxed_in": "r²SCAN+rVV10", "starting_structure": "a calculated one from the Alexandria database"}, "values": {"r²SCAN_gap_without_the_coupling_eV": 2.04, "r²SCAN_gap_with_the_coupling_eV": 2.01, "valence_top_at": "Γ", "conduction_bottom_at": "Γ", "valence_spin_splitting_meV": 0, "valence_spin_splitting_coefficient_α_eV_Å": "under 0.05", "conduction_spin_splitting_meV": 0, "conduction_spin_splitting_coefficient_α_eV_Å": "under 0.05"}, "ground_state": {"method": "r²SCAN+rVV10", "program": "dft", "energy_above_hull_meV_per_atom": 21, "magnetic_order": "none"}, "notes_on_the_results": {"notes": ["Without the coupling, the valence edge at Γ has three levels within 157 meV. With it, the second pair of levels there lies 56 meV lower than the first, and the third 191 meV lower. The closest fit to one threefold level has a split-off energy of 88 meV. That doesn't count as a value, since without the coupling another level lies only 35 meV beyond them, and may be among those pairs.", "Without the coupling, the conduction edge isn't a threefold level that lies clear of the other bands, so it gets no split-off energy.", "Spins at the valence edge: the band's two branches lie within 1 meV of each other. Near Γ they have no splitting that is linear in k, or one with a coefficient under 0.05 eV Å. The fit gives about 0.009, which is too small to be resolved here.", "Spins at the conduction edge: the band's two branches lie within 1 meV of each other. Near Γ they have no splitting that is linear in k, or one with a coefficient under 0.05 eV Å. The fit gives about 0.024, which is too small to be resolved here.", "The remaining notes are on the crystal's structure and ground state.", "The crystal lies 21 meV per atom above another structure of this formula, one built by analogy with a form of Ba₂YGaSe₅, in space group P-1."]}, "run_times": {"this_property": ["r²SCAN single point, 2 runs (18 atoms): 16 s (20 k-points) and 26 s (80 k-points) on 4 vCPUs (AMD EPYC).", "r²SCAN single point with band energies (18 atoms, 20 k-points, bands at 48 k-points): 18 s on 16 vCPUs (AMD EPYC).", "r²SCAN single point with band energies (18 atoms, 20 k-points, bands at 4 k-points): 17 s on 4 vCPUs (AMD EPYC).", "r²SCAN+SOC single point with band energies (18 atoms, 20 k-points, with a search for the band edges over many further k-points): 93 s on 16 vCPUs (AMD EPYC).", "Together these used 34 vCPU-minutes."]}}